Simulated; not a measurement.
{"formula": "La2Pd4CuSb3", "space_group": "P-4m2", "property": "orbital make-up of the electronic states", "method": {"name": "r²SCAN, with Löwdin's projections of the states", "program": "our DFT code", "known_error": "In our tests on 61 crystals, our DFT code and VASP agreed within 0.05 eV on a centre and 1 point on a share nine times in ten, but another choice of orbitals often changes a share by 10 to 60% of itself, and typically moves a centre by 0.1 eV, or by 0.3 for an early metal's d and 0.7 for a metal's p."}, "notes": ["Our DFT code projects the states on free atoms' orbitals, made orthogonal by Löwdin's method, and our own script averages over energy, so counts and shares are approximate.", "A shell's centre is the mean energy of the middle 80% of its filled states, over all its element's atoms, and its marks are the means around their 10% and 90% points. Its count includes its share of the bonds, so a formally empty shell has one too.", "Energies are from the Fermi level, and states are counted down to −12 eV, or −17 for La 5d, Sb 5s and Sb 5p. A shell may have gaps between its marks, so its centre is a mean and needn't be a level. Weight in a distant band can pull a mark far out, and the centre too.", "Densities of states are of both spins, and are converged to about 5%, except beside narrow peaks and in dips. Those at the Fermi level are averaged over about 0.1 eV, so beside a steep edge they take in its tail.", "The rest of the states lies in shells that aren't named, such as most elements' outer s, or in no orbital, as between the atoms. Most metals' empty p shells aren't projected on, so their neighbours' counts and shares take in part of that weight.", "The d shell of La is wide enough to take in part of the neighbours' states, so its weight in the filled states and at the Fermi level can be too high.", "The f shell of La is empty in the free atom, so its count is mixed in from other states, and its weight in the filled states and at the Fermi level depends much on the projection.", "These states are calculated without spin–orbit coupling, which would split Sb 5p."], "values": {"filled_shells": {"La 5d": {"electrons_per_atom": 2.1, "centre_eV": -2.4, "lower_mark_eV": null, "upper_mark_eV": -0.4}, "La 4f": {"electrons_per_atom": 0.2, "centre_eV": -1.85, "lower_mark_eV": -4.8, "upper_mark_eV": -0.2}, "Pd 4d": {"electrons_per_atom": 9.4, "centre_eV": -3.38, "lower_mark_eV": -4.9, "upper_mark_eV": -1.6}, "Cu 3d": {"electrons_per_atom": 9.8, "centre_eV": -2.4, "lower_mark_eV": -3.7, "upper_mark_eV": -1.5}, "Sb 5s": {"electrons_per_atom": 1.5, "centre_eV": -10.1, "lower_mark_eV": -10.7, "upper_mark_eV": -5.5}, "Sb 5p": {"electrons_per_atom": 3.5, "centre_eV": -3.45, "lower_mark_eV": -5.4, "upper_mark_eV": -0.7}}, "states_at_the_fermi_level_per_eV_per_atom": 0.34, "mean_states_per_eV_per_atom_in_ranges_from_the_fermi_level": {"−1.5 to 0 eV": 0.62, "−0.3 to 0 eV": 0.44, "0 to 0.3 eV": 0.34, "0 to 1.5 eV": 0.39}, "shares_at_the_fermi_level_percent": {"La 5d": 30, "Sb 5p": 27, "Pd 4d": 23, "La 4f": 5, "Cu 3d": 2, "Sb 5s": 2, "the rest": 11}, "states_at_the_fermi_level_per_eV_per_atom_of_its_element": {"La 5d": 0.51, "La 4f": 0.085, "Pd 4d": 0.2, "Cu 3d": 0.08, "Sb 5s": 0.019, "Sb 5p": 0.31}}, "structure": {"cell": {"a": 4.552, "c": 10.465}, "sites": [["La", "2g", 0, 0.5, 0.249], ["Pd", "1a", 0, 0, 0], ["Pd", "1b", 0.5, 0.5, 0], ["Pd", "2g", 0, 0.5, 0.6167], ["Cu", "1c", 0.5, 0.5, 0.5], ["Sb", "1d", 0, 0, 0.5], ["Sb", "2g", 0, 0.5, 0.8645]], "relaxed_in": "r²SCAN", "starting_structure": "a calculated one from the Alexandria database"}, "ground_state": {"method": "r²SCAN", "program": "our DFT code", "energy_above_hull_meV_per_atom": 16, "magnetic_order": "none"}, "notes_on_the_results": {"notes": ["Part of La 5d lies far down, among the s bands, which pull its lower mark down to −7.0 eV, so that isn't given as a value.", "Within 1.5 eV of the Fermi level the density of states, per eV and atom and averaged over about 0.1 eV, is highest (0.86) at −1.05 eV. Within 1.5 eV of the Fermi level it is lowest (0.31) at +1.30 eV."]}, "run_times": {"this_property": ["Our DFT code, r²SCAN single point with density of states (10 atoms, 256 k-points, 1,575-point k-mesh for the density of states): 36 s on 16 vCPUs (AMD EPYC)."]}}